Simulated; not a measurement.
{"formula": "SrB2O4", "space_group": "P2_1/c", "property": "electric field gradients and quadrupole couplings", "method": {"name": "r²SCAN", "program": "dft", "known_error": "In our tests on 74 crystals, 83 quadrupole couplings of various elements lay typically 10% from the measured ones, and within 25% four times in five, though small ones can be far off."}, "notes": ["The gradients are for atoms at rest. Vzz is the tensor's principal value of largest size. A coupling is the size of eQVzz/h, for the isotope's tabulated quadrupole moment Q (Stone, IAEA, INDC(NDS)-0833, 2021). A site's number counts its element's sites in the structure's order.", "The remaining notes are on the crystal's structure and ground state.", "The gap in r²SCAN is typically 20 to 30% too narrow, by our tests."], "caution": "Some of these results are doubtful; see the notes after them.", "values": {"sites": {"Sr": {"Vzz_1e21_V_per_m2": -4.96, "asymmetry": 0.73, "isotope": "87Sr", "quadrupole_coupling_size_MHz": 36.6, "highest_NQR_line_MHz": 5.83}, "B1": {"Vzz_1e21_V_per_m2": -0.25, "asymmetry": 0.99, "isotope": "11B", "quadrupole_coupling_size_MHz": 0.244, "highest_NQR_line_MHz": 0.141}, "B2": {"Vzz_1e21_V_per_m2": 0.52, "asymmetry": 0.76, "Vzz_axis": "at 87° to its shortest bond (to O)", "isotope": "11B", "quadrupole_coupling_size_MHz": 0.506, "highest_NQR_line_MHz": 0.277}, "O1": {"Vzz_1e21_V_per_m2": 8.85, "asymmetry": 0.78, "isotope": "17O", "quadrupole_coupling_size_MHz": 5.48, "highest_NQR_line_MHz": 1.5}, "O2": {"Vzz_1e21_V_per_m2": -7.5, "asymmetry": 0.31, "isotope": "17O", "quadrupole_coupling_size_MHz": 4.64, "highest_NQR_line_MHz": 1.37}, "O3": {"Vzz_1e21_V_per_m2": 8.01, "asymmetry": 0.69, "isotope": "17O", "quadrupole_coupling_size_MHz": 4.96, "highest_NQR_line_MHz": 1.38}, "O4": {"Vzz_1e21_V_per_m2": 8.59, "asymmetry": 0.89, "isotope": "17O", "quadrupole_coupling_size_MHz": 5.32, "highest_NQR_line_MHz": 1.43}}}, "structure": {"cell": {"a": 5.369, "b": 11.353, "c": 4.893, "beta": 108.97}, "sites": [["Sr", "4e", 0.1872, 0.1037, 0.3277], ["B", "4e", 0.2711, 0.7289, 0.8001], ["B", "4e", 0.4623, 0.5846, 0.5508], ["O", "4e", 0.1106, 0.7377, 0.9951], ["O", "4e", 0.2908, 0.0108, 0.8607], ["O", "4e", 0.3668, 0.6084, 0.7917], ["O", "4e", 0.4983, 0.69, 0.4071]], "relaxed_in": "r²SCAN", "starting_structure": "a guess, made by putting other elements into another crystal's structure, and relaxing or resizing it with learned potentials"}, "ground_state": {"method": "r²SCAN", "program": "dft", "energy_above_hull_meV_per_atom": 0, "magnetic_order": "none"}, "notes_on_the_results": {"notes": ["By Löwdin's projections, B1's p orbital along the axis of Vzz holds 0.59 electrons, and the two across it 0.58 each on average; B2's p orbital along the axis of Vzz holds 0.58 electrons, and the two across it 0.60 each on average. These counts move charge from anions to cations, so they compare only between sites with like neighbours, and to about 0.03 electron. In our tests an imbalance of under 0.2 electron followed the gradient poorly.", "Where the asymmetry is near 1, Vzz's sign and axis say little."]}, "run_times": {"this_property": ["r²SCAN single point with electric field gradients (28 atoms, 140 k-points): 10 s on 16 vCPUs (AMD EPYC).", "r²SCAN single point (28 atoms, 140 k-points): 15 s on 16 vCPUs (AMD EPYC).", "Together these used 6.7 vCPU-minutes."]}}